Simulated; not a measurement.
{"formula": "Nb2Mn3Ga", "space_group": "C2", "property": "magnetic ground state among collinear orders", "method": {"name": "r²SCAN", "program": "dft", "known_error": "On metals of V to Ni other than oxides and halides in our tests, it told rightly whether a magnet has a net moment or is an antiferromagnet in 82 of 96, made strong magnets' net moments 14% too large on average, and gave moments to 13 of 22 that have no magnetic order. Its competing phases and elements may have used any of our builds. Put on one zero, their energies agreed within 0.13 meV per atom in nine of ten, but about one magnetic run in fifty ended in another state."}, "notes": ["The moments are spins alone, and a site's is that within a sphere whose radius is about 0.4 of its atom's shortest bond.", "A label such as Mn1 counts that element's sites, in the structure's order.", "Plain r²SCAN's moments in the antiferromagnetic metals that we tested were about right where the measured ones are large, but 1 to 2 μB too high where those are about 2 μB or less. Plain r²SCAN also gives moments, small or large, to many metals that have no magnetic order.", "r²SCAN's large moments on Mn made several metals' volumes over 5% too large in our tests."], "caution": "Some of these results are doubtful; see the notes after them.", "values": {"magnetic_order": "antiferromagnetic", "kind_of_order_is_decided_in_this_method": true, "net_moment_μB_per_formula_unit": 0.0, "site_moments_μB": {"Nb": [0.26, -0.26], "Mn1": [3.11, -3.11], "Mn2": [3.01, -3.01]}, "list_of_orders": [{"order": "spins opposed in 2/3 of the Mn–Mn pairs at 2.49 Å, 2/3 at 4.31 Å and 1/3 at 4.41 Å", "energy_meV_per_magnetic_atom": -206}, {"order": "the ground state's order (spins opposed in 2/3 of the Mn–Mn pairs at 2.49 Å, 1/3 at 4.31 Å and 1/3 at 4.41 Å)", "energy_meV_per_magnetic_atom": -179}, {"order": "spins opposed in 2/3 of the Mn–Mn pairs at 2.49 Å, 2/3 at 4.31 Å and 2/3 at 4.41 Å", "energy_meV_per_magnetic_atom": -152}, {"order": "spins opposed in 2/3 of the Mn–Mn pairs at 2.49 Å, 1/3 at 4.31 Å and 2/3 at 4.41 Å", "energy_meV_per_magnetic_atom": -139}, {"order": "parallel spins on Mn with Nb opposed", "energy_meV_per_magnetic_atom": 0}]}, "structure": {"cell": {"a": 8.713, "b": 4.934, "c": 5.104, "beta": 125.3}, "sites": [["Nb", "4c", 0.1274, 0, 0.3753], ["Mn", "2a", 0, 0.4903, 0], ["Mn", "4c", 0.2487, 0.2174, 0.9894], ["Ga", "2b", 0, 0.4899, 0.5]], "relaxed_in": "r²SCAN", "starting_structure": "a calculated one from the Alexandria database"}, "ground_state": {"method": "r²SCAN", "program": "dft", "energy_above_hull_meV_per_atom": 15}, "notes_on_the_results": {"notes": ["By their coarse meshes of k-points, the list's energies can be several meV off.", "The crystal's relaxation began in space group R-3m with 6 atoms in the primitive cell, and didn't keep that symmetry.", "Spins are opposed in all of the Mn1–Mn2 pairs at 2.43 Å and in all of the Mn2–Mn2 pairs at 2.47 Å. The spins form (010) layers 1.1 to 1.3 Å apart, two up and two down.", "This is the lowest state found from 23 collinear starts. The list's distances and energies, per Mn, are from rougher runs with fewer k-points, on one structure close to the final one. With the two compared states relaxed and with the full k-points, this state lies 193 meV per Mn below the state whose large Mn spins are parallel. The order that is lowest in the list ends 2.3 meV per Mn above this one. The list leaves out further states, from −127 up.", "By our own fit to the orders' energies, the Mn–Mn pairs at 2.49 Å favour opposed spins, yet this order has 1/3 of them parallel. So a non-collinear order, which this search leaves out, may be lower."]}}